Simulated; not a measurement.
{"material": "amorphous Ta₀.₆Y₀.₄O₂.₁ on GaN", "family": "amorphous insulators on GaN and silicon carbide", "design": {"channel": "GaN", "host": "Ta", "guest": "Y", "share": 0.4, "nitrogen": 0}, "what": "one periodic stack of amorphous Ta₀.₆Y₀.₄O₂.₁ and GaN(0001), with two interfaces", "formula": "Ga120Ta19Y13H18N120O76", "method": "Quenched from the melt with the learned potential PET-MAD, and partly relaxed in r²SCAN with the channel's inner planes held. The barriers use this stack's line-up, HSE06 edges for the channel, and dielectric-dependent PBE0 edges for the vibrating glass. The channel is two mirrored halves, whose backs are capped with hydrogen and face each other across a gap.", "check_against_measurements": {"summary": "Barriers for holes were compared with 18 photoemission values from three groups, mostly of simple oxides on GaN. A change of insulator within one group's values was 0.63 eV off, against 1.03 eV for predicting no change, but among the metal oxides alone it was hardly better than predicting no change. Barriers for electrons failed the same check (1.6 eV off, no better than no change), and oxynitrides, the interface's own dipole and the other properties are unchecked.", "properties": {"barrier for holes": {"bar": "missed, with an error in a change of 0.63 eV, where 0.5 was allowed and predicting no change gives 1.03", "least_change_taken_as_resolved": "0.65 eV"}}, "failed": {"barrier for electrons": "an error in a change of 1.63 eV, against a bar of 0.50 and 1.60 for predicting no change"}}, "known_limit": "Against 12 measured cases on GaN and SiC, ten of this method's conduction edges were within about 0.8 eV, as often high as low. MgO's was about 3 eV too low, and that of an oxide of Al and Ti 1.5 eV too high. So a change in the barrier for electrons between insulators was no better than predicting none.", "caveats": ["By our own rule, a cell is partly crystallised if its cations' strongest Bragg peak is over half a perfect crystal's. Glassy ones have 0.15 to 0.4 of it, and some lie between.", "The hybrid's gaps of these glasses can miss those of real films by about 2 eV either way. Silica's is 9.9 eV against a measured 8.9 (Afanas'ev and Stesmans, 2000), and MgO's barriers on GaN are 2.3 eV for holes and 0.1 for electrons, against a measured 1.2 and 2.8 (Supardan and colleagues, 2019)."], "against_photoemission": "This very pair wasn't compared. In the check's Ta₂O₅ on GaN, the insulator's conduction edge over the channel's valence edge is 0.78 eV above one group's measured value, and the barrier for holes is 0.44 eV above one group's measured value. This design may miss by another amount.", "quench_ps": 13.8, "partly_crystallised": false, "strongest_bragg_peak_of_the_cations": 0.218, "barriers_ev": {"electrons": 1.404, "holes": 1.199}, "r2scan_gap_at_one_k_point_ev": 2.41, "largest_force_left_ev_angstrom": 0.087, "structure_from_learned_potential": {"lattice_angstrom": [[9.567, 5.524, 0.0], [-9.567, 5.524, 0.0], [0.0, 0.0, 45.07]], "sites_fractional": [["Ga", 0.004, 0.4988, 0.6229], ["Ga", 0.166, 0.829, 0.6216], ["Ga", 0.0057, 0.9998, 0.6235], ["Ga", 0.1707, 0.3336, 0.6216], ["Ga", 0.3389, 0.6644, 0.6231], ["Ga", 0.3383, 0.1612, 0.6206], ["Ga", 0.4993, 0.4944, 0.6188], ["Ga", 0.67, 0.833, 0.6219], ["Ga", 0.5032, 0.9965, 0.6243], ["Ga", 0.6733, 0.3371, 0.6224], ["Ga", 0.8317, 0.6692, 0.624], ["Ga", 0.8333, 0.1643, 0.6225], ["N", 0.1716, 0.6641, 0.6089], ["N", 0.3359, 0.9932, 0.6083], ["N", 0.1725, 0.1668, 0.6087], ["N", 0.3348, 0.4986, 0.6069], ["N", 0.5028, 0.8315, 0.6084], ["N", 0.5045, 0.3297, 0.6069], ["N", 0.6659, 0.6643, 0.6081], ["N", 0.8386, 0.0002, 0.6086], ["N", 0.6672, 0.1671, 0.6092], ["N", 0.8379, 0.5045, 0.6091], ["N", 0.9989, 0.8308, 0.6082], ["N", 0.0009, 0.33, 0.6084], ["Ga", 0.1675, 0.666, 0.5653], ["Ga", 0.3341, 0.9985, 0.5649], ["Ga", 0.1671, 0.1666, 0.565], ["Ga", 0.3331, 0.5002, 0.5642], ["Ga", 0.5, 0.833, 0.5652], ["Ga", 0.5009, 0.3326, 0.5641], ["Ga", 0.6674, 0.6669, 0.5647], ["Ga", 0.8345, 0.0003, 0.5652], ["Ga", 0.6663, 0.1666, 0.5654], ["Ga", 0.834, 0.5011, 0.5654], ["Ga", 0.9994, 0.8328, 0.5651], ["Ga", 0.9999, 0.3329, 0.5651], ["N", 0.0, 0.5, 0.5507], ["N", 0.1667, 0.8333, 0.5507], ["N", 0.0, 0.0, 0.5507], ["N", 0.1667, 0.3333, 0.5507], ["N", 0.3333, 0.6667, 0.5507], ["N", 0.3333, 0.1667, 0.5507], ["N", 0.5, 0.5, 0.5507], ["N", 0.6667, 0.8333, 0.5507], ["N", 0.5, 0.0, 0.5507], ["N", 0.6667, 0.3333, 0.5507], ["N", 0.8333, 0.6667, 0.5507], ["N", 0.8333, 0.1667, 0.5507], ["Ga", 0.0, 0.5, 0.5073], ["Ga", 0.1667, 0.8333, 0.5073], ["Ga", 0.0, 0.0, 0.5073], ["Ga", 0.1667, 0.3333, 0.5073], ["Ga", 0.3333, 0.6667, 0.5073], ["Ga", 0.3333, 0.1667, 0.5073], ["Ga", 0.5, 0.5, 0.5073], ["Ga", 0.6667, 0.8333, 0.5073], ["Ga", 0.5, 0.0, 0.5073], ["Ga", 0.6667, 0.3333, 0.5073], ["Ga", 0.8333, 0.6667, 0.5073], ["Ga", 0.8333, 0.1667, 0.5073], ["N", 0.1667, 0.6667, 0.4931], ["N", 0.3333, 1.0, 0.4931], ["N", 0.1667, 0.1667, 0.4931], ["N", 0.3333, 0.5, 0.4931], ["N", 0.5, 0.8333, 0.4931], ["N", 0.5, 0.3333, 0.4931], ["N", 0.6667, 0.6667, 0.4931], ["N", 0.8333, 1.0, 0.4931], ["N", 0.6667, 0.1667, 0.4931], ["N", 0.8333, 0.5, 0.4931], ["N", 0.0, 0.8333, 0.4931], ["N", 1.0, 0.3333, 0.4931], ["Ga", 0.1667, 0.6667, 0.4497], ["Ga", 0.3333, 1.0, 0.4497], ["Ga", 0.1667, 0.1667, 0.4497], ["Ga", 0.3333, 0.5, 0.4497], ["Ga", 0.5, 0.8333, 0.4497], ["Ga", 0.5, 0.3333, 0.4497], ["Ga", 0.6667, 0.6667, 0.4497], ["Ga", 0.8333, 1.0, 0.4497], ["Ga", 0.6667, 0.1667, 0.4497], ["Ga", 0.8333, 0.5, 0.4497], ["Ga", 0.0, 0.8333, 0.4497], ["Ga", 1.0, 0.3333, 0.4497], ["N", 0.0, 0.5, 0.4355], ["N", 0.1667, 0.8333, 0.4355], ["N", 0.0, 0.0, 0.4355], ["N", 0.1667, 0.3333, 0.4355], ["N", 0.3333, 0.6667, 0.4355], ["N", 0.3333, 0.1667, 0.4355], ["N", 0.5, 0.5, 0.4355], ["N", 0.6667, 0.8333, 0.4355], ["N", 0.5, 0.0, 0.4355], ["N", 0.6667, 0.3333, 0.4355], ["N", 0.8333, 0.6667, 0.4355], ["N", 0.8333, 0.1667, 0.4355], ["Ga", 0.0, 0.5, 0.392], ["Ga", 0.1667, 0.8333, 0.392], ["Ga", 0.0, 0.0, 0.392], ["Ga", 0.1667, 0.3333, 0.392], ["Ga", 0.3333, 0.6667, 0.392], ["Ga", 0.3333, 0.1667, 0.392], ["Ga", 0.5, 0.5, 0.392], ["Ga", 0.6667, 0.8333, 0.392], ["Ga", 0.5, 0.0, 0.392], ["Ga", 0.6667, 0.3333, 0.392], ["Ga", 0.8333, 0.6667, 0.392], ["Ga", 0.8333, 0.1667, 0.392], ["N", 0.1667, 0.6667, 0.3778], ["N", 0.3333, 1.0, 0.3778], ["N", 0.1667, 0.1667, 0.3778], ["N", 0.3333, 0.5, 0.3778], ["N", 0.5, 0.8333, 0.3778], ["N", 0.5, 0.3333, 0.3778], ["N", 0.6667, 0.6667, 0.3778], ["N", 0.8333, 1.0, 0.3778], ["N", 0.6667, 0.1667, 0.3778], ["N", 0.8333, 0.5, 0.3778], ["N", 0.0, 0.8333, 0.3778], ["N", 1.0, 0.3333, 0.3778], ["H", 0.3333, 1.0, 0.3552], ["H", 0.1667, 0.1667, 0.3552], ["H", 0.3333, 0.5, 0.3552], ["H", 0.5, 0.8333, 0.3552], ["H", 0.6667, 0.6667, 0.3552], ["H", 0.6667, 0.1667, 0.3552], ["H", 0.8333, 0.5, 0.3552], ["H", 0.0, 0.8333, 0.3552], ["H", 1.0, 0.3333, 0.3552], ["Ga", 0.0051, 0.5053, 0.0019], ["Ga", 0.1668, 0.8401, 0.9981], ["Ga", 0.0014, 0.0076, 0.0006], ["Ga", 0.1719, 0.3402, 0.0023], ["Ga", 0.3361, 0.6764, 0.0008], ["Ga", 0.3366, 0.1782, 0.0004], ["Ga", 0.5028, 0.509, 0.0027], ["Ga", 0.6706, 0.8388, 0.0], ["Ga", 0.5029, 0.006, 0.9974], ["Ga", 0.6676, 0.3382, 0.0003], ["Ga", 0.8332, 0.6734, 0.999], ["Ga", 0.8343, 0.1725, 0.999], ["N", 0.1677, 0.6747, 0.0144], ["N", 0.3356, 0.0075, 0.0126], ["N", 0.1692, 0.1728, 0.015], ["N", 0.3356, 0.5093, 0.0156], ["N", 0.5032, 0.8407, 0.0136], ["N", 0.5042, 0.341, 0.0148], ["N", 0.6703, 0.6734, 0.0154], ["N", 0.8349, 0.0076, 0.0142], ["N", 0.6671, 0.1711, 0.0139], ["N", 0.8368, 0.5066, 0.0134], ["N", 0.0003, 0.8394, 0.0136], ["N", 0.0022, 0.3365, 0.0145], ["Ga", 0.167, 0.6682, 0.0577], ["Ga", 0.334, 0.0007, 0.0565], ["Ga", 0.1671, 0.167, 0.058], ["Ga", 0.3338, 0.5015, 0.0584], ["Ga", 0.5008, 0.8348, 0.0571], ["Ga", 0.5007, 0.3339, 0.0579], ["Ga", 0.6679, 0.6681, 0.058], ["Ga", 0.8334, 0.0011, 0.0574], ["Ga", 0.6664, 0.1665, 0.0571], ["Ga", 0.8335, 0.5011, 0.0573], ["Ga", 0.0002, 0.8339, 0.057], ["Ga", 0.9996, 0.3329, 0.0578], ["N", 0.0, 0.5, 0.0718], ["N", 0.1667, 0.8333, 0.0718], ["N", 0.0, 0.0, 0.0718], ["N", 0.1667, 0.3333, 0.0718], ["N", 0.3333, 0.6667, 0.0718], ["N", 0.3333, 0.1667, 0.0718], ["N", 0.5, 0.5, 0.0718], ["N", 0.6667, 0.8333, 0.0718], ["N", 0.5, 0.0, 0.0718], ["N", 0.6667, 0.3333, 0.0718], ["N", 0.8333, 0.6667, 0.0718], ["N", 0.8333, 0.1667, 0.0718], ["Ga", 0.0, 0.5, 0.1153], ["Ga", 0.1667, 0.8333, 0.1153], ["Ga", 0.0, 0.0, 0.1153], ["Ga", 0.1667, 0.3333, 0.1153], ["Ga", 0.3333, 0.6667, 0.1153], ["Ga", 0.3333, 0.1667, 0.1153], ["Ga", 0.5, 0.5, 0.1153], ["Ga", 0.6667, 0.8333, 0.1153], ["Ga", 0.5, 0.0, 0.1153], ["Ga", 0.6667, 0.3333, 0.1153], ["Ga", 0.8333, 0.6667, 0.1153], ["Ga", 0.8333, 0.1667, 0.1153], ["N", 0.1667, 0.6667, 0.1295], ["N", 0.3333, 1.0, 0.1295], ["N", 0.1667, 0.1667, 0.1295], ["N", 0.3333, 0.5, 0.1295], ["N", 0.5, 0.8333, 0.1295], ["N", 0.5, 0.3333, 0.1295], ["N", 0.6667, 0.6667, 0.1295], ["N", 0.8333, 1.0, 0.1295], ["N", 0.6667, 0.1667, 0.1295], ["N", 0.8333, 0.5, 0.1295], ["N", 0.0, 0.8333, 0.1295], ["N", 1.0, 0.3333, 0.1295], ["Ga", 0.1667, 0.6667, 0.1729], ["Ga", 0.3333, 1.0, 0.1729], ["Ga", 0.1667, 0.1667, 0.1729], ["Ga", 0.3333, 0.5, 0.1729], ["Ga", 0.5, 0.8333, 0.1729], ["Ga", 0.5, 0.3333, 0.1729], ["Ga", 0.6667, 0.6667, 0.1729], ["Ga", 0.8333, 1.0, 0.1729], ["Ga", 0.6667, 0.1667, 0.1729], ["Ga", 0.8333, 0.5, 0.1729], ["Ga", 0.0, 0.8333, 0.1729], ["Ga", 1.0, 0.3333, 0.1729], ["N", 0.0, 0.5, 0.1871], ["N", 0.1667, 0.8333, 0.1871], ["N", 0.0, 0.0, 0.1871], ["N", 0.1667, 0.3333, 0.1871], ["N", 0.3333, 0.6667, 0.1871], ["N", 0.3333, 0.1667, 0.1871], ["N", 0.5, 0.5, 0.1871], ["N", 0.6667, 0.8333, 0.1871], ["N", 0.5, 0.0, 0.1871], ["N", 0.6667, 0.3333, 0.1871], ["N", 0.8333, 0.6667, 0.1871], ["N", 0.8333, 0.1667, 0.1871], ["Ga", 0.0, 0.5, 0.2305], ["Ga", 0.1667, 0.8333, 0.2305], ["Ga", 0.0, 0.0, 0.2305], ["Ga", 0.1667, 0.3333, 0.2305], ["Ga", 0.3333, 0.6667, 0.2305], ["Ga", 0.3333, 0.1667, 0.2305], ["Ga", 0.5, 0.5, 0.2305], ["Ga", 0.6667, 0.8333, 0.2305], ["Ga", 0.5, 0.0, 0.2305], ["Ga", 0.6667, 0.3333, 0.2305], ["Ga", 0.8333, 0.6667, 0.2305], ["Ga", 0.8333, 0.1667, 0.2305], ["N", 0.1667, 0.6667, 0.2447], ["N", 0.3333, 1.0, 0.2447], ["N", 0.1667, 0.1667, 0.2447], ["N", 0.3333, 0.5, 0.2447], ["N", 0.5, 0.8333, 0.2447], ["N", 0.5, 0.3333, 0.2447], ["N", 0.6667, 0.6667, 0.2447], ["N", 0.8333, 1.0, 0.2447], ["N", 0.6667, 0.1667, 0.2447], ["N", 0.8333, 0.5, 0.2447], ["N", 0.0, 0.8333, 0.2447], ["N", 1.0, 0.3333, 0.2447], ["H", 0.3333, 1.0, 0.2673], ["H", 0.1667, 0.1667, 0.2673], ["H", 0.3333, 0.5, 0.2673], ["H", 0.5, 0.8333, 0.2673], ["H", 0.6667, 0.6667, 0.2673], ["H", 0.6667, 0.1667, 0.2673], ["H", 0.8333, 0.5, 0.2673], ["H", 0.0, 0.8333, 0.2673], ["H", 1.0, 0.3333, 0.2673], ["Ta", 0.4964, 0.2559, 0.8695], ["O", 0.8092, 0.676, 0.6656], ["O", 0.2803, 0.8533, 0.8974], ["O", 0.3905, 0.1534, 0.6603], ["O", 0.0159, 0.4843, 0.9596], ["Ta", 0.6792, 0.0222, 0.6914], ["O", 0.2062, 0.3751, 0.9613], ["O", 0.5981, 0.9578, 0.8717], ["O", 0.1052, 0.4895, 0.9019], ["Ta", 0.0886, 0.8989, 0.6906], ["O", 0.822, 0.682, 0.9581], ["O", 0.1587, 0.0998, 0.8264], ["O", 0.1828, 0.3576, 0.6624], ["O", 0.5005, 0.0923, 0.8948], ["Y", 0.0007, 0.3249, 0.6913], ["O", 0.1092, 0.9725, 0.9089], ["O", 0.7397, 0.5983, 0.7248], ["O", 0.4508, 0.3749, 0.85], ["O", 0.8647, 0.9259, 0.769], ["O", 0.3728, 0.7255, 0.8596], ["O", 0.7808, 0.1305, 0.7702], ["O", 0.6597, 0.8657, 0.7159], ["O", 0.6739, 0.3691, 0.6646], ["Ta", 0.4948, 0.3108, 0.682], ["O", 0.0911, 0.8605, 0.7918], ["O", 0.0122, 0.0492, 0.9608], ["O", 0.1889, 0.2654, 0.9109], ["O", 0.6599, 0.7101, 0.8345], ["Y", 0.6678, 0.5205, 0.8252], ["Ta", 0.341, 0.4933, 0.6874], ["Y", 0.2639, 0.4757, 0.7686], ["Y", 0.3392, 0.0278, 0.9314], ["O", 0.5055, 0.0111, 0.9565], ["Ta", 0.9827, 0.5348, 0.8058], ["O", 0.8835, 0.3506, 0.8149], ["Y", 0.7331, 0.8597, 0.8698], ["O", 0.5965, 0.7789, 0.9091], ["O", 0.0457, 0.002, 0.663], ["Ta", 0.0289, 0.1661, 0.8249], ["O", 0.8913, 0.1215, 0.7158], ["Ta", 0.245, 0.0008, 0.8092], ["O", 0.363, 0.6392, 0.6633], ["Ta", 0.9205, 0.1035, 0.7557], ["O", 0.4065, 0.0952, 0.8435], ["O", 0.6951, 0.8401, 0.6625], ["Ta", 0.6653, 0.684, 0.9321], ["O", 0.8243, 0.1574, 0.6637], ["Ta", 0.3086, 0.6948, 0.8184], ["O", 0.6111, 0.3923, 0.7802], ["Ta", 0.1996, 0.517, 0.9385], ["Y", 0.2605, 0.4872, 0.8677], ["O", 0.12, 0.139, 0.7453], ["O", 0.8276, 0.1934, 0.9582], ["O", 0.9924, 0.4828, 0.663], ["O", 0.063, 0.2899, 0.8548], ["Ta", 0.2995, 0.1842, 0.739], ["Y", 0.6561, 0.8057, 0.7927], ["O", 0.3389, 0.0983, 0.7749], ["Y", 0.9099, 0.4162, 0.8683], ["O", 0.3072, 0.6787, 0.9597], ["O", 0.683, 0.3624, 0.8599], ["Ta", 0.0426, 0.0878, 0.921], ["Y", 0.7223, 0.2869, 0.753], ["O", 0.3243, 0.2984, 0.7025], ["O", 0.6343, 0.1177, 0.7173], ["O", 0.1137, 0.5607, 0.8417], ["O", 0.9007, 0.5434, 0.7701], ["O", 0.3474, 0.2183, 0.9599], ["O", 0.159, 0.8501, 0.9578], ["Y", 0.9279, 0.7528, 0.7561], ["O", 0.8736, 0.0392, 0.9027], ["O", 0.5247, 0.5841, 0.7079], ["O", 0.8916, 0.5916, 0.8333], ["O", 0.3481, 0.5228, 0.9148], ["O", 0.1732, 0.612, 0.785], ["O", 0.1493, 0.8205, 0.662], ["O", 0.7238, 0.6508, 0.7806], ["O", 0.4945, 0.6171, 0.7659], ["O", 0.5375, 0.9791, 0.6637], ["Y", 0.8779, 0.5419, 0.6928], ["O", 0.8144, 0.7539, 0.9037], ["Ta", 0.3868, 0.3754, 0.9321], ["O", 0.5051, 0.5245, 0.9621], ["O", 0.3208, 0.5277, 0.8178], ["Y", 0.9927, 0.7431, 0.9242], ["O", 0.2779, 0.8602, 0.8293], ["O", 0.8797, 0.3839, 0.7203], ["O", 0.857, 0.0138, 0.8304], ["O", 0.9032, 0.8643, 0.7114], ["Ta", 0.413, 0.9267, 0.8677], ["Ta", 0.7189, 0.7481, 0.6961], ["O", 0.6822, 0.8372, 0.9597], ["O", 0.2461, 0.0231, 0.7131], ["O", 0.2146, 0.467, 0.7185], ["Ta", 0.8341, 0.3625, 0.9375], ["O", 0.6842, 0.3473, 0.9588], ["O", 0.4705, 0.8225, 0.7996], ["O", 0.0567, 0.2504, 0.7866], ["O", 0.3741, 0.3605, 0.7597], ["O", 0.4703, 0.4479, 0.6595], ["O", 0.538, 0.3085, 0.7242], ["Ta", 0.5811, 0.5096, 0.7537], ["O", 0.4022, 0.2426, 0.9062], ["Y", 0.6652, 0.0125, 0.9247], ["O", 0.7907, 0.2478, 0.9045], ["O", 0.5648, 0.4986, 0.9127], ["O", 0.8863, 0.5184, 0.9111], ["O", 0.0342, 0.7347, 0.7154]]}, "structure_after_r2scan": {"lattice_angstrom": [[9.567, 5.524, 0.0], [-9.567, 5.524, 0.0], [0.0, 0.0, 45.07]], "sites_fractional": [["Ga", 0.001, 0.4954, 0.6236], ["Ga", 0.1636, 0.826, 0.6215], ["Ga", 0.0028, 0.9964, 0.6236], ["Ga", 0.1676, 0.3302, 0.6215], ["Ga", 0.3365, 0.6616, 0.6235], ["Ga", 0.3358, 0.158, 0.6206], ["Ga", 0.4964, 0.4909, 0.6193], ["Ga", 0.6677, 0.8299, 0.6223], ["Ga", 0.5009, 0.9935, 0.6244], ["Ga", 0.6701, 0.3341, 0.6226], ["Ga", 0.8301, 0.6664, 0.6244], ["Ga", 0.83, 0.1612, 0.6226], ["N", 0.169, 0.6605, 0.6091], ["N", 0.3338, 0.9903, 0.6082], ["N", 0.17, 0.1635, 0.6087], ["N", 0.3326, 0.4959, 0.607], ["N", 0.5007, 0.8283, 0.6085], ["N", 0.5019, 0.327, 0.6069], ["N", 0.6637, 0.661, 0.6084], ["N", 0.8359, 0.9972, 0.6088], ["N", 0.6647, 0.1647, 0.6091], ["N", 0.8356, 0.5018, 0.6094], ["N", 0.9967, 0.8281, 0.6081], ["N", 0.9982, 0.3273, 0.6085], ["Ga", 0.1671, 0.6654, 0.5655], ["Ga", 0.3339, 0.9982, 0.565], ["Ga", 0.1668, 0.1662, 0.5651], ["Ga", 0.3329, 0.5, 0.5644], ["Ga", 0.4998, 0.8326, 0.5654], ["Ga", 0.5007, 0.3324, 0.5642], ["Ga", 0.6671, 0.6665, 0.565], ["Ga", 0.8341, 0.9999, 0.5654], ["Ga", 0.666, 0.1663, 0.5655], ["Ga", 0.8339, 0.501, 0.5657], ["Ga", 0.999, 0.8325, 0.5652], ["Ga", 0.9994, 0.3326, 0.5652], ["N", 0.0, 0.5, 0.5507], ["N", 0.1667, 0.8333, 0.5507], ["N", 0.0, 0.0, 0.5507], ["N", 0.1667, 0.3333, 0.5507], ["N", 0.3333, 0.6667, 0.5507], ["N", 0.3333, 0.1667, 0.5507], ["N", 0.5, 0.5, 0.5507], ["N", 0.6667, 0.8333, 0.5507], ["N", 0.5, 0.0, 0.5507], ["N", 0.6667, 0.3333, 0.5507], ["N", 0.8333, 0.6667, 0.5507], ["N", 0.8333, 0.1667, 0.5507], ["Ga", 0.0, 0.5, 0.5073], ["Ga", 0.1667, 0.8333, 0.5073], ["Ga", 0.0, 0.0, 0.5073], ["Ga", 0.1667, 0.3333, 0.5073], ["Ga", 0.3333, 0.6667, 0.5073], ["Ga", 0.3333, 0.1667, 0.5073], ["Ga", 0.5, 0.5, 0.5073], ["Ga", 0.6667, 0.8333, 0.5073], ["Ga", 0.5, 0.0, 0.5073], ["Ga", 0.6667, 0.3333, 0.5073], ["Ga", 0.8333, 0.6667, 0.5073], ["Ga", 0.8333, 0.1667, 0.5073], ["N", 0.1667, 0.6667, 0.4931], ["N", 0.3333, 1.0, 0.4931], ["N", 0.1667, 0.1667, 0.4931], ["N", 0.3333, 0.5, 0.4931], ["N", 0.5, 0.8333, 0.4931], ["N", 0.5, 0.3333, 0.4931], ["N", 0.6667, 0.6667, 0.4931], ["N", 0.8333, 1.0, 0.4931], ["N", 0.6667, 0.1667, 0.4931], ["N", 0.8333, 0.5, 0.4931], ["N", 0.0, 0.8333, 0.4931], ["N", 1.0, 0.3333, 0.4931], ["Ga", 0.1667, 0.6667, 0.4497], ["Ga", 0.3333, 1.0, 0.4497], ["Ga", 0.1667, 0.1667, 0.4497], ["Ga", 0.3333, 0.5, 0.4497], ["Ga", 0.5, 0.8333, 0.4497], ["Ga", 0.5, 0.3333, 0.4497], ["Ga", 0.6667, 0.6667, 0.4497], ["Ga", 0.8333, 1.0, 0.4497], ["Ga", 0.6667, 0.1667, 0.4497], ["Ga", 0.8333, 0.5, 0.4497], ["Ga", 0.0, 0.8333, 0.4497], ["Ga", 1.0, 0.3333, 0.4497], ["N", 0.0, 0.5, 0.4355], ["N", 0.1667, 0.8333, 0.4355], ["N", 0.0, 0.0, 0.4355], ["N", 0.1667, 0.3333, 0.4355], ["N", 0.3333, 0.6667, 0.4355], ["N", 0.3333, 0.1667, 0.4355], ["N", 0.5, 0.5, 0.4355], ["N", 0.6667, 0.8333, 0.4355], ["N", 0.5, 0.0, 0.4355], ["N", 0.6667, 0.3333, 0.4355], ["N", 0.8333, 0.6667, 0.4355], ["N", 0.8333, 0.1667, 0.4355], ["Ga", 0.0, 0.5, 0.392], ["Ga", 0.1667, 0.8333, 0.392], ["Ga", 0.0, 0.0, 0.392], ["Ga", 0.1667, 0.3333, 0.392], ["Ga", 0.3333, 0.6667, 0.392], ["Ga", 0.3333, 0.1667, 0.392], ["Ga", 0.5, 0.5, 0.392], ["Ga", 0.6667, 0.8333, 0.392], ["Ga", 0.5, 0.0, 0.392], ["Ga", 0.6667, 0.3333, 0.392], ["Ga", 0.8333, 0.6667, 0.392], ["Ga", 0.8333, 0.1667, 0.392], ["N", 0.1667, 0.6667, 0.3778], ["N", 0.3333, 1.0, 0.3778], ["N", 0.1667, 0.1667, 0.3778], ["N", 0.3333, 0.5, 0.3778], ["N", 0.5, 0.8333, 0.3778], ["N", 0.5, 0.3333, 0.3778], ["N", 0.6667, 0.6667, 0.3778], ["N", 0.8333, 1.0, 0.3778], ["N", 0.6667, 0.1667, 0.3778], ["N", 0.8333, 0.5, 0.3778], ["N", 0.0, 0.8333, 0.3778], ["N", 1.0, 0.3333, 0.3778], ["H", 0.3333, 1.0, 0.3552], ["H", 0.1667, 0.1667, 0.3552], ["H", 0.3333, 0.5, 0.3552], ["H", 0.5, 0.8333, 0.3552], ["H", 0.6667, 0.6667, 0.3552], ["H", 0.6667, 0.1667, 0.3552], ["H", 0.8333, 0.5, 0.3552], ["H", 0.0, 0.8333, 0.3552], ["H", 1.0, 0.3333, 0.3552], ["Ga", 0.0024, 0.5032, 0.0014], ["Ga", 0.1632, 0.8373, 0.9986], ["Ga", 0.9992, 0.0061, 0.0001], ["Ga", 0.1687, 0.3376, 0.0021], ["Ga", 0.3328, 0.6731, 0.0001], ["Ga", 0.3341, 0.176, 0.0004], ["Ga", 0.5002, 0.5062, 0.0025], ["Ga", 0.6682, 0.8364, 0.0], ["Ga", 0.5003, 0.0036, 0.9974], ["Ga", 0.6658, 0.3364, 0.0007], ["Ga", 0.8313, 0.6715, 0.9993], ["Ga", 0.8321, 0.1701, 0.999], ["N", 0.1655, 0.6722, 0.0143], ["N", 0.3334, 0.0055, 0.0126], ["N", 0.1667, 0.1708, 0.0149], ["N", 0.333, 0.5067, 0.0152], ["N", 0.5002, 0.8378, 0.0133], ["N", 0.5019, 0.3389, 0.0148], ["N", 0.6675, 0.6706, 0.0153], ["N", 0.8329, 0.0056, 0.0141], ["N", 0.6651, 0.1689, 0.0139], ["N", 0.8351, 0.5049, 0.0136], ["N", 0.9977, 0.8383, 0.0138], ["N", 0.9998, 0.3349, 0.0144], ["Ga", 0.1667, 0.6678, 0.0575], ["Ga", 0.3337, 0.0005, 0.0565], ["Ga", 0.1666, 0.1667, 0.0579], ["Ga", 0.3333, 0.5013, 0.0581], ["Ga", 0.5002, 0.8343, 0.0569], ["Ga", 0.5004, 0.3337, 0.0579], ["Ga", 0.6674, 0.6677, 0.058], ["Ga", 0.8333, 0.0009, 0.0573], ["Ga", 0.6661, 0.1661, 0.0571], ["Ga", 0.8335, 0.5011, 0.0573], ["Ga", 0.9997, 0.8339, 0.0571], ["Ga", 0.9993, 0.3328, 0.0577], ["N", 0.0, 0.5, 0.0718], ["N", 0.1667, 0.8333, 0.0718], ["N", 0.0, 0.0, 0.0718], ["N", 0.1667, 0.3333, 0.0718], ["N", 0.3333, 0.6667, 0.0718], ["N", 0.3333, 0.1667, 0.0718], ["N", 0.5, 0.5, 0.0718], ["N", 0.6667, 0.8333, 0.0718], ["N", 0.5, 0.0, 0.0718], ["N", 0.6667, 0.3333, 0.0718], ["N", 0.8333, 0.6667, 0.0718], ["N", 0.8333, 0.1667, 0.0718], ["Ga", 0.0, 0.5, 0.1153], ["Ga", 0.1667, 0.8333, 0.1153], ["Ga", 0.0, 0.0, 0.1153], ["Ga", 0.1667, 0.3333, 0.1153], ["Ga", 0.3333, 0.6667, 0.1153], ["Ga", 0.3333, 0.1667, 0.1153], ["Ga", 0.5, 0.5, 0.1153], ["Ga", 0.6667, 0.8333, 0.1153], ["Ga", 0.5, 0.0, 0.1153], ["Ga", 0.6667, 0.3333, 0.1153], ["Ga", 0.8333, 0.6667, 0.1153], ["Ga", 0.8333, 0.1667, 0.1153], ["N", 0.1667, 0.6667, 0.1295], ["N", 0.3333, 1.0, 0.1295], ["N", 0.1667, 0.1667, 0.1295], ["N", 0.3333, 0.5, 0.1295], ["N", 0.5, 0.8333, 0.1295], ["N", 0.5, 0.3333, 0.1295], ["N", 0.6667, 0.6667, 0.1295], ["N", 0.8333, 1.0, 0.1295], ["N", 0.6667, 0.1667, 0.1295], ["N", 0.8333, 0.5, 0.1295], ["N", 0.0, 0.8333, 0.1295], ["N", 1.0, 0.3333, 0.1295], ["Ga", 0.1667, 0.6667, 0.1729], ["Ga", 0.3333, 1.0, 0.1729], ["Ga", 0.1667, 0.1667, 0.1729], ["Ga", 0.3333, 0.5, 0.1729], ["Ga", 0.5, 0.8333, 0.1729], ["Ga", 0.5, 0.3333, 0.1729], ["Ga", 0.6667, 0.6667, 0.1729], ["Ga", 0.8333, 1.0, 0.1729], ["Ga", 0.6667, 0.1667, 0.1729], ["Ga", 0.8333, 0.5, 0.1729], ["Ga", 0.0, 0.8333, 0.1729], ["Ga", 1.0, 0.3333, 0.1729], ["N", 0.0, 0.5, 0.1871], ["N", 0.1667, 0.8333, 0.1871], ["N", 0.0, 0.0, 0.1871], ["N", 0.1667, 0.3333, 0.1871], ["N", 0.3333, 0.6667, 0.1871], ["N", 0.3333, 0.1667, 0.1871], ["N", 0.5, 0.5, 0.1871], ["N", 0.6667, 0.8333, 0.1871], ["N", 0.5, 0.0, 0.1871], ["N", 0.6667, 0.3333, 0.1871], ["N", 0.8333, 0.6667, 0.1871], ["N", 0.8333, 0.1667, 0.1871], ["Ga", 0.0, 0.5, 0.2305], ["Ga", 0.1667, 0.8333, 0.2305], ["Ga", 0.0, 0.0, 0.2305], ["Ga", 0.1667, 0.3333, 0.2305], ["Ga", 0.3333, 0.6667, 0.2305], ["Ga", 0.3333, 0.1667, 0.2305], ["Ga", 0.5, 0.5, 0.2305], ["Ga", 0.6667, 0.8333, 0.2305], ["Ga", 0.5, 0.0, 0.2305], ["Ga", 0.6667, 0.3333, 0.2305], ["Ga", 0.8333, 0.6667, 0.2305], ["Ga", 0.8333, 0.1667, 0.2305], ["N", 0.1667, 0.6667, 0.2447], ["N", 0.3333, 1.0, 0.2447], ["N", 0.1667, 0.1667, 0.2447], ["N", 0.3333, 0.5, 0.2447], ["N", 0.5, 0.8333, 0.2447], ["N", 0.5, 0.3333, 0.2447], ["N", 0.6667, 0.6667, 0.2447], ["N", 0.8333, 1.0, 0.2447], ["N", 0.6667, 0.1667, 0.2447], ["N", 0.8333, 0.5, 0.2447], ["N", 0.0, 0.8333, 0.2447], ["N", 1.0, 0.3333, 0.2447], ["H", 0.3333, 1.0, 0.2673], ["H", 0.1667, 0.1667, 0.2673], ["H", 0.3333, 0.5, 0.2673], ["H", 0.5, 0.8333, 0.2673], ["H", 0.6667, 0.6667, 0.2673], ["H", 0.6667, 0.1667, 0.2673], ["H", 0.8333, 0.5, 0.2673], ["H", 0.0, 0.8333, 0.2673], ["H", 1.0, 0.3333, 0.2673], ["Ta", 0.4729, 0.2219, 0.8687], ["O", 0.8082, 0.6718, 0.6661], ["O", 0.2454, 0.8229, 0.8991], ["O", 0.3818, 0.1455, 0.6604], ["O", 0.0085, 0.4803, 0.9593], ["Ta", 0.6727, 0.0137, 0.6917], ["O", 0.1939, 0.3644, 0.9607], ["O", 0.5644, 0.9219, 0.8719], ["O", 0.0798, 0.4541, 0.9022], ["Ta", 0.0762, 0.8852, 0.6902], ["O", 0.8175, 0.6756, 0.9584], ["O", 0.1224, 0.0526, 0.8259], ["O", 0.1752, 0.3485, 0.6623], ["O", 0.4711, 0.0587, 0.8945], ["Y", 0.9928, 0.3135, 0.6917], ["O", 0.0958, 0.9625, 0.9085], ["O", 0.726, 0.5852, 0.7246], ["O", 0.4229, 0.3394, 0.8501], ["O", 0.8602, 0.9052, 0.7711], ["O", 0.3343, 0.6842, 0.8616], ["O", 0.7553, 0.0867, 0.7688], ["O", 0.6526, 0.8557, 0.7167], ["O", 0.6652, 0.3623, 0.6645], ["Ta", 0.4857, 0.3018, 0.6824], ["O", 0.0718, 0.818, 0.7922], ["O", 0.0067, 0.0437, 0.96], ["O", 0.1826, 0.2522, 0.9087], ["O", 0.6355, 0.6801, 0.8351], ["Y", 0.6414, 0.491, 0.825], ["Ta", 0.3315, 0.484, 0.6874], ["Y", 0.2473, 0.4484, 0.7686], ["Y", 0.326, 0.016, 0.9323], ["O", 0.4975, 0.0047, 0.9564], ["Ta", 0.961, 0.51, 0.803], ["O", 0.8506, 0.3223, 0.8025], ["Y", 0.7081, 0.832, 0.8699], ["O", 0.5823, 0.7632, 0.9106], ["O", 0.0339, 0.9915, 0.6633], ["Ta", 0.9951, 0.1213, 0.8232], ["O", 0.8789, 0.1068, 0.7143], ["Ta", 0.2202, 0.9657, 0.8093], ["O", 0.3531, 0.6307, 0.6637], ["Ta", 0.9022, 0.0742, 0.7541], ["O", 0.3745, 0.0565, 0.8439], ["O", 0.6882, 0.8327, 0.663], ["Ta", 0.6586, 0.6746, 0.9331], ["O", 0.8166, 0.1516, 0.6636], ["Ta", 0.2852, 0.6592, 0.8196], ["O", 0.599, 0.3719, 0.7807], ["Ta", 0.1895, 0.5053, 0.9378], ["Y", 0.2281, 0.4392, 0.8677], ["O", 0.1085, 0.1292, 0.7434], ["O", 0.8233, 0.1882, 0.958], ["O", 0.9831, 0.4731, 0.6636], ["O", 0.0351, 0.245, 0.853], ["Ta", 0.2868, 0.1671, 0.7388], ["Y", 0.6419, 0.7858, 0.7935], ["O", 0.3092, 0.0694, 0.7753], ["Y", 0.8883, 0.4096, 0.8693], ["O", 0.2993, 0.6667, 0.9593], ["O", 0.6573, 0.327, 0.8578], ["Ta", 0.0294, 0.078, 0.9199], ["Y", 0.7206, 0.2702, 0.7561], ["O", 0.3163, 0.2892, 0.7028], ["O", 0.6256, 0.1057, 0.7177], ["O", 0.079, 0.5142, 0.84], ["O", 0.8881, 0.5333, 0.7676], ["O", 0.3403, 0.2107, 0.9598], ["O", 0.1496, 0.8435, 0.9584], ["Y", 0.9141, 0.7374, 0.7556], ["O", 0.8574, 0.0237, 0.9021], ["O", 0.5147, 0.5758, 0.7076], ["O", 0.864, 0.5531, 0.8327], ["O", 0.3343, 0.5071, 0.9137], ["O", 0.1558, 0.5835, 0.7851], ["O", 0.1421, 0.8127, 0.6616], ["O", 0.7081, 0.6306, 0.781], ["O", 0.4776, 0.5937, 0.766], ["O", 0.532, 0.9732, 0.6636], ["Y", 0.8646, 0.525, 0.6939], ["O", 0.8038, 0.741, 0.9038], ["Ta", 0.3817, 0.3667, 0.9311], ["O", 0.4982, 0.5166, 0.9618], ["O", 0.2964, 0.4921, 0.8184], ["Y", 0.9876, 0.7347, 0.9239], ["O", 0.2493, 0.8213, 0.8305], ["O", 0.8707, 0.3677, 0.7212], ["O", 0.8185, 0.9757, 0.8296], ["O", 0.8932, 0.8552, 0.7125], ["Ta", 0.3769, 0.8864, 0.8687], ["Ta", 0.7092, 0.7376, 0.6965], ["O", 0.6778, 0.8309, 0.9599], ["O", 0.2353, 0.0091, 0.7127], ["O", 0.2056, 0.4541, 0.7188], ["Ta", 0.8251, 0.3513, 0.9377], ["O", 0.6801, 0.3435, 0.9594], ["O", 0.4499, 0.7892, 0.8024], ["O", 0.029, 0.2151, 0.786], ["O", 0.3632, 0.3386, 0.7612], ["O", 0.4621, 0.4395, 0.6596], ["O", 0.5272, 0.2971, 0.7246], ["Ta", 0.5686, 0.4898, 0.7541], ["O", 0.4017, 0.2314, 0.907], ["Y", 0.6485, 0.9993, 0.9234], ["O", 0.7671, 0.2346, 0.9047], ["O", 0.5572, 0.49, 0.9124], ["O", 0.8762, 0.5092, 0.9108], ["O", 0.021, 0.7212, 0.7147]]}, "definitions": "The barrier for holes is the channel's valence edge less the insulator's, and that for electrons is the insulator's conduction edge less the channel's. By our own rule, the glass's valence edge passes over one filled level for every 20 anions, which in oxides usually puts it 0.2 to 0.7 eV under the highest, and with nitrogen can put it further. Its conduction edge passes over up to as many empty levels that are spread over fewer than ten atoms.", "run_times": ["r²SCAN and HSE06 on the channel's crystal (4 atoms): 11 s on 16 vCPUs (Intel Xeon).", "melt, quench and vibrations of the glass with PET-MAD, 6 runs (99 atoms): 1,060 to 2,200 s each on 4 vCPUs (AMD EPYC, Intel Xeon).", "r²SCAN relaxation of the glass in the DFT code, 6 runs (99 atoms): 220 to 513 s each on 16 vCPUs (AMD EPYC, Intel Xeon).", "levels of the glass in the DFT code, once with HSE06 and twice with dielectric-dependent PBE0, 6 runs (99 atoms): 176 to 459 s each on 16 vCPUs (AMD EPYC, Intel Xeon).", "melt and quench of the insulator on the channel with PET-MAD, 10 runs (276 atoms): 1,304 to 1,687 s each on 16 vCPUs (AMD EPYC).", "r²SCAN relaxation of the stack in the DFT code, 10 runs (366 atoms): 372 to 1,172 s each on 16 vCPUs (AMD EPYC, Intel Xeon)."]}